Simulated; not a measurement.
{"formula": "YBe3As3", "space_group": "R-3", "property": "band gap", "method": {"name": "HSE06, without phonons or spin–orbit coupling, but for the values that name the coupling", "program": "dft", "known_error": "In our tests on 27 semiconductors to which it gave under 1 eV, HSE06 missed the measured gap by 0.2 eV on average."}, "notes": ["The change that spin–orbit coupling makes to the gap is from HSE06 made self-consistent with it.", "In our tests on 16 gaps under 4 eV, HSE06 with the coupling was 0.2 eV narrower than measured on average, and it can be 1 eV narrower in an ionic crystal.", "Coordinates of k are in the reciprocal axes of the conventional cell."], "structure": {"cell": {"a": 6.623, "c": 19.808}, "sites": [["Y", "6c", 0, 0, 0.1663], ["Be", "18f", 0.0007, 0.3302, 0.9581], ["As", "18f", 0.0009, 0.3292, 0.409]], "relaxed_in": "r²SCAN", "starting_structure": "a calculated one from the Alexandria database"}, "values": {"band_gap_eV": 0.73, "gap_type": "indirect", "valence_top_at": "Γ", "conduction_bottom_at": "zone-boundary point k = (0.5, 0, 0.5)", "least_direct_gap_eV": 1.47, "least_direct_gap_at": "Γ", "band_gap_with_spin_orbit_eV": 0.62, "least_direct_gap_with_spin_orbit_eV": 1.35}, "ground_state": {"method": "r²SCAN", "program": "dft", "energy_above_hull_meV_per_atom": 0, "band_gap_eV": 0.49, "magnetic_order": "none"}, "run_times": {"this_property": ["HSE06 single point (14 atoms, 4×4×4 k-mesh): 18 s on 16 vCPUs (AMD EPYC).", "r²SCAN+SOC single point with band energies (14 atoms, 4×4×4 k-mesh, with a search for the band edges over many further k-points): 5 s on 16 vCPUs (AMD EPYC).", "HSE06 single point with band energies (14 atoms, 50 k-points, bands at 2 k-points): 36 s on 16 vCPUs (Intel Xeon).", "HSE06+SOC single point with band energies (14 atoms, 50 k-points, bands at 1 k-point): 58 s on 32 vCPUs (AMD EPYC).", "Together these used 47 vCPU-minutes."]}}